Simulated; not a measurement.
{"subject": "Diffusion of one Hf adatom at a B step (with a triangular microfacet) of Re(0001)", "series": ["Adatoms at a B step (with a triangular microfacet) of Re(0001), in which the adatom changes", "Hf adatoms at a B step (with a triangular microfacet) of metals' close-packed faces, in which the substrate's metal changes"], "substrate": "The cell has Re₁₀₈ and one adatom, in 8.25 × 19.58 Å at 90°, and is 25.1 Å high. It was cut from the hcp crystal (a = 2.752 Å in r²SCAN+rVV10, and r²SCAN+rVV10's c/a of 1.618), with close-packed rows along x, and its lowest 54 atoms are held. The slab is the vicinal (1 0 -1 8) face, whose straight steps have no kinks and lie only four or five rows apart. The clean slab was relaxed in each semilocal method, also from one random shake, which found nothing lower by over 0.02 eV. No other reconstruction was tried, whatever the real face does.", "method": {"r²SCAN+rVV10": "Plane-wave PAW in the DFT code, with a cutoff of 450 eV (the middle of a smooth one), 4 × 2 k-points shifted off Γ, Gaussian smearing of 0.15 eV extrapolated to zero, and a dipole correction. Spin is collinear, with a free moment. Each site and saddle is converged to 0.03 eV/Å on DFT's own forces, and each saddle's DFT curvature along its path is negative or nearly zero, unless a doubt says otherwise. Forces had an SCF tolerance of 1e-6 eV an atom, which is looser than the default. Each energy had the default, and the program's search for lower electronic states.", "PBEsol": "Converged in the same way at its own lattice constant (-0.0%), with a cutoff of 420 eV. Its points began at r²SCAN+rVV10's, and it had no search of its own for other sites or paths.", "RPBE": "Converged in the same way at its own lattice constant (+1.2%), with a cutoff of 420 eV. Its points began at r²SCAN+rVV10's, and it had no search of its own for other sites or paths.", "search": "The learned potential PET-MAD-S v1.6.0, corrected to this case's 45 r²SCAN+rVV10 points, proposed the structures. From 17 unlike places it found 6 sites and traced 6 paths between sites, and 3 exchanges with one surface atom, of which DFT followed the lowest if it came within about 0.6 eV of the hops. Every energy here is DFT's, but which sites a saddle joins, and the stability of each point in other directions, rest on that corrected potential.", "left_out": "The energies have no zero-point or thermal part, and no spin–orbit coupling. The cell is neutral, and the surface has no defects but those named."}, "known_errors": ["Against 5 measured barriers along steps, r²SCAN+rVV10's median error is 35% (0.27 eV), and against 10 measured Ehrlich–Schwoebel barriers it is 0.15 eV (120% of their mean size), with 0.68 eV the worst. PBEsol's are 39% and 136%, and RPBE's 30% and 98%. Always guessing the median measured value would err by 18% and 0.05 eV (44%), so both miss our marks. It was noticed afterwards that one measured descent probably counts from a trap at the step's brink. Counted so, r²SCAN+rVV10's median error falls to 0.10 eV (85%), which still misses. Real steps have kinks, at which descent can be easier. On flat faces, mostly of metals, r²SCAN+rVV10's barriers have a median error of 26% against 87 measurements, which misses our mark of 20%.", "Against 26 measured adsorption energies of metal atoms, nearly all on metals, r²SCAN+rVV10's median error is 26% (0.53 eV; always guessing the measured median gives 15%), and it binds too strongly in 21. That misses our mark of 10%.", "A harder search from other starts, begun on another potential, was made for 7 random cases of this sort (1 slower one had not ended, and may do worse). It changed none of 27 barriers by over 0.03 eV, and 1 more had a value in only one of the searches. Rearranged structures are only met by chance, and it met one over 0.1 eV below the usual search's lowest in none of those cases.", "In 4 random cases at steps, one more layer with a finer k-mesh and more vacuum changed barriers by a mean of 0.02 eV (4% of their mean size) and at most 0.05 eV, and adsorption energies by a mean of 0.01 eV (1% or less of their mean size) and at most 0.01 eV. It changed one case's Ehrlich–Schwoebel barriers by more, from +0.09 to -0.06 eV by a hop, and from -0.07 to -0.16 by exchange. Wider terraces weren't tried. "], "meanings": "An adsorption energy is from the clean slab and the free atom, and is negative where the atom binds. The terrace's hop runs along the step, between the first and second rows behind the edge's own. A barrier for descending counts from the lowest site at the brink, or from the terrace's if the brink has none. An Ehrlich–Schwoebel barrier is the descent's saddle less that of the terrace's hop. In an exchange the adatom takes the place of an atom of the edge, and pushes it out to the step's foot. Exchange on the terrace and along the foot isn't covered, though on some (100) faces it is the terrace's easier move.", "energies_eV": {"barrier for hopping on the terrace": {"RPBE": 0.186}, "barrier for hopping along the step's foot": {"r²SCAN+rVV10": 0.195, "PBEsol": 0.184, "RPBE": 0.198}, "barrier for descending by a hop": {"r²SCAN+rVV10": 1.329, "PBEsol": 1.304, "RPBE": 1.174}, "Ehrlich–Schwoebel barrier, by a hop": {"PBEsol": 1.299, "RPBE": 1.156}, "barrier for descending by exchange": {"r²SCAN+rVV10": 1.066, "PBEsol": 1.081, "RPBE": 1.026}, "Ehrlich–Schwoebel barrier, by exchange": {"PBEsol": 1.076, "RPBE": 1.008}, "adsorption energy at the step's foot": {"r²SCAN+rVV10": -7.487, "PBEsol": -7.867, "RPBE": -6.518}}, "agreement_between_methods": ["The barrier for hopping along the step's foot spans 0.014 eV among these 3 methods, or 7% of their mean size.", "The adsorption energy at the step's foot spans 1.349 eV among these 3 methods, or 19% of their mean size.", "Of descent by a hop and descent by exchange, descent by exchange is lower in r²SCAN+rVV10, PBEsol and RPBE.", "They agree on the sign of each energy that more than one of them gives."], "rates_per_second": {"about": "At 25, 100, 250 and 400 °C, for crossing one copy of that saddle from the site that its barrier counts from, by transition-state theory with no tunnelling or recrossing. Every method takes r²SCAN+rVV10's prefactors, which treat the adatom alone, on a held slab, as a quantum harmonic oscillator. The prefactors haven't been checked against measurements, and an error of 0.1 eV in a barrier changes a rate 49-fold at 25 °C and 5.6-fold at 400 °C.", "hopping on the terrace": {"prefactor": "1.5e12, 1.5e12, 1.5e12, 1.5e12 (from vibrations of 1.9, 2.1 and 5.1 THz at the site, and 2.7 and 5.1 THz across the saddle)", "note": "The barrier is under 3 kT from 400 °C in PBEsol. The motion is then no longer by separate hops, and the rate is only a scale.", "r²SCAN+rVV10": "4.6e8, 2.3e9, 1.5e10, 4.2e10", "PBEsol": "2.3e9, 8.3e9, 3.7e10, 8.4e10", "RPBE": "1.1e9, 4.6e9, 2.4e10, 6.1e10", "fastest_over_slowest": "4.9, 3.6, 2.5, 2"}, "hopping along the step's foot": {"prefactor": "1.2e12, 1.2e12, 1.2e12, 1.2e12 (from vibrations of 1.7, 2.9 and 4.2 THz at the site, and 3.9 and 4.2 THz across the saddle)", "r²SCAN+rVV10": "6.2e8, 2.8e9, 1.6e10, 4.3e10", "PBEsol": "9.5e8, 4.0e9, 2.1e10, 5.1e10", "RPBE": "5.5e8, 2.6e9, 1.5e10, 4.0e10", "fastest_over_slowest": "1.7, 1.5, 1.4, 1.3"}, "descending by a hop": {"prefactor": "2.0e12, 2.0e12, 2.0e12, 2.0e12 (from vibrations of 1.9, 2.0 and 5.1 THz at the site, and 2.2 and 4.5 THz across the saddle)", "r²SCAN+rVV10": "6.7e-11, 2.2e-6, 3.1e-1, 2.2e2", "PBEsol": "1.8e-10, 4.8e-6, 5.4e-1, 3.4e2", "RPBE": "2.8e-8, 2.7e-4, 9.6e0, 3.2e3", "fastest_over_slowest": "4.2e2, 1.2e2, 31, 14"}, "descending by exchange": {"prefactor": "1.5e12, 1.5e12, 1.5e12, 1.5e12 (assumed to be that for hopping on the terrace, so these rates may be tenfold off or more)", "r²SCAN+rVV10": "1.4e-6, 6.0e-3, 8.1e1, 1.6e4", "PBEsol": "8.0e-7, 3.8e-3, 5.8e1, 1.2e4", "RPBE": "6.8e-6, 2.1e-2, 2.0e2, 3.1e4", "fastest_over_slowest": "8.5, 5.5, 3.4, 2.6"}}, "sites_and_saddles_in_r²SCAN+rVV10": {"terrace site": {"nearest_neighbours_A": "1 Re at 2.59, 1 Re at 2.60, 1 Re at 2.61", "distance_beyond_the_edge's_row_A": -3.13, "height_over_the_edge's_row_A": 2.11, "most_displaced_atom_of_the_slab": "Re, by 0.11 Å", "adatom's_Bader_charge_e": 1.02, "adatom's_Hirshfeld_moment_muB": 0.0, "change_in_the_work_function_eV": -0.65, "atoms_around_the_adatom_A": "Hf 0.00 0.00 0.00; Re 0.00 -1.11 -2.33; Re 1.44 1.31 -1.73; Re -1.44 1.31 -1.73; Re 2.74 -1.01 -2.35; Re -2.75 -1.01 -2.35; Re 0.00 3.52 -1.37"}, "saddle on the terrace": {"nearest_neighbours_A": "1 Re at 2.50, 1 Re at 2.51, 1 Re at 2.99", "distance_beyond_the_edge's_row_A": -3.54, "height_over_the_edge's_row_A": 2.1, "most_displaced_atom_of_the_slab": "Re, by 0.12 Å", "adatom's_Bader_charge_e": 1.01, "adatom's_Hirshfeld_moment_muB": 0.0, "change_in_the_work_function_eV": -0.62, "adatom's_rough_share_of_the_motion_along_the_path": 0.92, "atoms_around_the_adatom_A": "Hf 0.00 0.00 0.00; Re -0.63 1.76 -1.66; Re 0.86 -0.71 -2.25; Re -1.94 -0.63 -2.19; Re 2.16 1.64 -1.62; Re -0.55 -2.92 -2.77; Re -3.32 1.67 -1.69; Re -0.56 0.62 -4.07"}, "site at the brink": {"energy_over_the_terrace_site_eV": 0.197, "nearest_neighbours_A": "1 Re at 2.53, 2 Re at 2.61", "distance_beyond_the_edge's_row_A": -1.39, "height_over_the_edge's_row_A": 2.08, "most_displaced_atom_of_the_slab": "Re, by 0.12 Å", "adatom's_Bader_charge_e": 1.0, "adatom's_Hirshfeld_moment_muB": 0.0, "change_in_the_work_function_eV": -0.58, "atoms_around_the_adatom_A": "Hf 0.00 0.00 0.00; Re 0.00 1.92 -1.64; Re -1.43 -0.47 -2.13; Re 1.43 -0.47 -2.13; Re -2.73 1.81 -1.71; Re 2.74 1.81 -1.71; Re 0.00 -2.70 -2.71; Re 0.00 0.86 -3.96"}, "saddle of the descent by a hop": {"energy_over_the_terrace_site_eV": 1.525, "nearest_neighbours_A": "2 Re at 2.51", "distance_beyond_the_edge's_row_A": 0.94, "height_over_the_edge's_row_A": 1.83, "most_displaced_atom_of_the_slab": "Re, by 0.13 Å", "adatom's_Bader_charge_e": 0.85, "adatom's_Hirshfeld_moment_muB": 0.0, "change_in_the_work_function_eV": -0.58, "adatom's_rough_share_of_the_motion_along_the_path": 0.94, "atoms_around_the_adatom_A": "Hf 0.00 0.00 0.00; Re 1.50 -0.50 -1.95; Re -1.50 -0.50 -1.95; Re 0.00 -2.71 -2.43; Re 0.00 0.90 -3.68; Re 4.13 -0.51 -1.94; Re 2.73 -2.77 -2.47; Re -2.73 -2.77 -2.47"}, "saddle of the descent by exchange": {"energy_over_the_terrace_site_eV": 1.263, "nearest_neighbours_A": "1 Re at 2.56, 1 Re at 2.58, 1 Re at 2.75, 1 Re at 2.97", "distance_beyond_the_edge's_row_A": -0.73, "height_over_the_edge's_row_A": 1.7, "most_displaced_atom_of_the_slab": "Re, by 0.99 Å, with its neighbours 1 Re at 2.43, 1 Re at 2.48, 1 Hf at 2.56, 1 Re at 2.82 Å", "adatom's_Bader_charge_e": 1.02, "adatom's_Hirshfeld_moment_muB": 0.0, "change_in_the_work_function_eV": -0.53, "adatom's_rough_share_of_the_motion_along_the_path": 0.13, "atoms_around_the_adatom_A": "Hf 0.00 0.00 0.00; Re 0.52 2.08 -1.41; Re -1.09 -1.31 -1.93; Re 1.65 -1.10 -1.91; Re -2.36 1.07 -1.45; Re 3.16 1.09 -1.48; Re 0.36 0.20 -3.76"}, "site at the step's foot": {"nearest_neighbours_A": "1 Re at 2.64, 2 Re at 2.76, 2 Re at 2.77", "distance_beyond_the_edge's_row_A": 2.35, "height_over_the_edge's_row_A": 0.0, "most_displaced_atom_of_the_slab": "Re, by 0.24 Å", "adatom's_Bader_charge_e": 1.18, "adatom's_Hirshfeld_moment_muB": 0.0, "change_in_the_work_function_eV": -0.24, "atoms_around_the_adatom_A": "Hf 0.00 0.00 0.00; Re -0.01 -0.91 -2.48; Re 1.41 1.47 -1.87; Re 1.43 -2.32 -0.47; Re -1.43 1.47 -1.86; Re -1.45 -2.31 -0.47; Re 2.70 -0.89 -2.14; Re -2.73 -0.89 -2.14; Re -0.01 3.74 -1.38"}, "saddle along the step's foot": {"energy_over_the_terrace_site_eV": -0.697, "nearest_neighbours_A": "1 Re at 2.46, 1 Re at 2.52, 2 Re at 2.83", "distance_beyond_the_edge's_row_A": 2.31, "height_over_the_edge's_row_A": 0.07, "most_displaced_atom_of_the_slab": "Re, by 0.23 Å", "adatom's_Bader_charge_e": 1.13, "adatom's_Hirshfeld_moment_muB": 0.0, "change_in_the_work_function_eV": -0.27, "adatom's_rough_share_of_the_motion_along_the_path": 0.85, "atoms_around_the_adatom_A": "Hf 0.00 0.00 0.00; Re -0.01 -2.42 -0.46; Re -0.01 1.63 -1.93; Re 1.38 -0.84 -2.33; Re -1.39 -0.84 -2.33; Re 2.75 -2.22 -0.59; Re -2.76 -2.22 -0.59; Re 2.75 1.51 -1.95; Re -2.76 1.51 -1.95"}}, "clean_surface": {"work_function_eV": {"r²SCAN+rVV10": 4.77, "PBEsol": 4.76, "RPBE": 4.51}}, "free_atom": {"moment_muB": {"r²SCAN+rVV10": 2.0, "PBEsol": 2.0, "RPBE": 2.0}}, "run_times": ["r²SCAN+rVV10 relaxation of a bulk metal in the DFT code (2 atoms): 15 s on 8 vCPUs (AMD EPYC).", "r²SCAN+rVV10 relaxation of a clean slab (108 atoms): 2,513 s on 16 vCPUs (AMD EPYC 9755).", "search for sites and paths on the learned potential PET-MAD-S v1.6.0 (109 atoms): 333 s on 8 vCPUs (Intel Xeon).", "r²SCAN+rVV10 single points that steer the search in the DFT code, 6 runs (109 atoms): 17 to 41 s each on one H100.", "search for sites and paths on the learned potential PET-MAD-S v1.6.0, corrected to the DFT points so far, 4 runs (109 atoms): 372 to 667 s each on 8 vCPUs (AMD EPYC, Intel Xeon).", "r²SCAN+rVV10 points that settle a minimum, and its search for lower states, in the DFT code, 4 runs (109 atoms): 77 to 135 s each on one H100.", "r²SCAN+rVV10 points that settle a saddle, and its search for lower states, in the DFT code, 4 runs (109 atoms): 102 to 167 s each on one H100.", "r²SCAN+rVV10 single point of a clean slab, with the search for lower states, in the DFT code (108 atoms): 2,092 s on 16 vCPUs (AMD EPYC 9755).", "r²SCAN+rVV10 states of a free atom in the DFT code (1 atoms): 61 s on 8 vCPUs (AMD EPYC).", "r²SCAN+rVV10 single points for the adatom's vibrations in the DFT code, 6 runs (109 atoms): 33 to 42 s each on one H100.", "PBEsol relaxation of a bulk metal in the DFT code (2 atoms): 9 s on 8 vCPUs (AMD EPYC).", "PBEsol relaxation of a clean slab, 2 runs (108 atoms): 116 to 790 s each on 16 vCPUs (AMD EPYC, AMD EPYC 9755).", "PBEsol single point of a clean slab, with the search for lower states, in the DFT code (108 atoms): 512 s on 16 vCPUs (AMD EPYC).", "PBEsol states of a free atom in the DFT code (1 atoms): 22 s on 8 vCPUs (AMD EPYC).", "PBEsol points that settle a minimum, and its search for lower states, in the DFT code, 3 runs (109 atoms): 43 to 72 s each on one H100.", "PBEsol points that settle a saddle, and its search for lower states, in the DFT code, 4 runs (109 atoms): 60 to 71 s each on one H100.", "RPBE relaxation of a bulk metal in the DFT code (2 atoms): 8 s on 8 vCPUs (AMD EPYC).", "RPBE relaxation of a clean slab, 2 runs (108 atoms): 121 to 845 s each on 16 vCPUs (AMD EPYC, AMD EPYC 9755).", "RPBE single point of a clean slab, with the search for lower states, in the DFT code (108 atoms): 647 s on 16 vCPUs (AMD EPYC).", "RPBE states of a free atom in the DFT code (1 atoms): 27 s on 8 vCPUs (AMD EPYC).", "RPBE points that settle a minimum, and its search for lower states, in the DFT code, 3 runs (109 atoms): 43 to 51 s each on one H100.", "RPBE points that settle a saddle, and its search for lower states, in the DFT code, 4 runs (109 atoms): 60 to 69 s each on one H100."]}